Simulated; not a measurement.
{"formula": "La5Ge3", "space_group": "P6_3/mcm", "property": "relaxed structure and ground state", "method": {"name": "r²SCAN+D3", "program": "dft", "in_general": "The crystal is relaxed with density functional theory in a plane-wave PAW code, using r²SCAN+D3, with spin. That is r²SCAN, a meta-GGA functional, with the D3(BJ) correction for dispersion forces. DFT starts from a learned potential's guess (PET-MAD or PET-OMat) where that lies near the starting structure, and from the starting structure too where the guess goes far. A few collinear magnetic orders are tried wherever a moment survives, and the relaxation keeps the starting symmetry unless such an order lowers it. All this is at 0 K, for perfectly ordered crystals, without zero-point energy, spin–orbit coupling or a Hubbard U. D3 adds an attraction between pairs of atoms, whose strength goes by their elements and their numbers of neighbours. It is used with Becke–Johnson damping and without its three-body term. D4 has one, but its pair terms differ too, since they depend on charges and have other fitted numbers. In the binding between layers, chains or molecules, that difference outweighed the triples in about half of 38 crystals that we compared. For some elements the pairs' strength can change abruptly with the number of neighbours, which put steps of up to 75 meV per atom in the energies of their measured crystals as we scaled the cells. Such steps turned up with Cr, Mn, Fe, Co, Ni, Ge, Mo, Tc, Ru, Pd, In, Sn, W, Re, Tl and Pb, though seldom with some of them."}, "notes": ["The dispersion term of r²SCAN+D3 can change abruptly with an atom's number of neighbours. As we scaled measured crystals' cells, this put steps of up to 5 meV per atom in the energies of some with Ge. We didn't check this crystal or its elements' references for such a step. One could make its cell and energy wrong."], "structure": {"cell": {"a": 8.99, "c": 6.885}, "sites": [["La", "4d", "1/3", "2/3", 0], ["La", "6g", 0.2502, 0, 0.25], ["Ge", "6g", 0.6093, 0, 0.25]], "relaxed_in": "r²SCAN+D3", "starting_structure": "a calculated one from the Materials Project", "before_relaxation": {"space_group": "P6_3/mcm", "cell": {"a": 9.016, "c": 6.963}, "sites": [["La", "4d", "1/3", "2/3", 0], ["La", "6g", 0.2494, 0, 0.25], ["Ge", "6g", 0.6082, 0, 0.25]]}}, "values": {"volume_Å3_per_atom": 30.12, "density_g_per_cm3": 6.29, "formation_energy_eV_per_atom": -0.819, "band_gap_eV": 0.0, "magnetic_order": "ferromagnetic", "net_spin_moment_μB_per_formula_unit": 1.42, "largest_atomic_spin_moment_μB": 0.15}, "notes_on_the_results": {"notes": ["Relaxed La₅Ge₃: space group P6_3/mcm, 16 atoms in the primitive cell, 30.12 Å³ per atom, 6.29 g/cm³", "Neighbours: La1 has 6 Ge at 3.27 Å and 8 La (2 at 3.44 and 6 at 3.84 Å). La2 has 5 Ge (2 at 3.08, 1 at 3.23 and 2 at 3.67 Å) and 6 La (4 at 3.84 and 2 at 3.90 Å). Ge has 9 La (7 at 3.08 to 3.27 and 2 at 3.67 Å). The shortest Ge–Ge distance is 3.96 Å.", "Formation energy: −0.819 eV per atom, from double hcp La (space group P6_3/mmc) and Ge (space group Fd-3m).", "Magnetism: undecided, since a rougher run with opposed spins, which are slight within the atomic spheres, ended near or below parallel spins and wasn't followed up. The results here are for the lowest of the other states, which is ferromagnetic, with a net moment of 1.42 μB per formula unit (μ₀M = 0.069 T). The moments within atomic spheres, whose radii are about 0.4 of each atom's shortest bond and so grow with it, are La1 0.15, La2 0.10 μB. DFT often gives a metal weak moments that the real one lacks, so these may not be real.", "No state is clearly lower than this one, of those found from 13 collinear starts. On the structure relaxed from parallel spins, rougher runs with fewer k-points give the states these energies in meV per La: parallel, 0; no moments, +6.4. With each relaxed and with the full k-points, the best other state lies 5.2 meV per La higher. One rougher run, whose opposed spins are slight within the atomic spheres, ended 3.4 meV per La above parallel spins, and isn't counted among the other states. So their lead may be smaller, and none is counted.", "Band gap (r²SCAN+D3): none, so it is a metal. The density of states at the Fermi level, averaged over about 0.1 eV, is 0.68 per eV per atom. Its spin polarisation is 27%, in favour of the majority spin."]}, "run_times": {"this_calculation": ["r²SCAN+D3 single point, 7 runs (16 atoms): from 17 s (80 k-points, light settings) to 2.1 min (80 k-points, spin-polarised, light settings) on 4 vCPUs, summing to 6.2 min.", "r²SCAN+D3 single point, 10 runs (spin-polarised): from 22 s (16 atoms, 80 k-points, light settings) to 77 s (32 atoms, 48 k-points, light settings) on 16 vCPUs, summing to 6.3 min.", "r²SCAN+D3 relaxation, 2 runs (16 atoms, 150 k-points): 14 s (6 steps) and 99 s (spin-polarised, 5 steps) on 16 vCPUs.", "r²SCAN+D3 single point with band energies (16 atoms, 252 k-points, bands at 68 k-points, spin-polarised): 78 s on 16 vCPUs (Intel Xeon).", "s-dftd3, D3 dispersion energies at several volumes (16 atoms): 1 s on 4 vCPUs (Intel Xeon).", "Together these used 2.9 vCPU-hours."]}}